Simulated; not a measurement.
{"formula": "YCuZn11", "space_group": "C2/m", "property": "orbital make-up of the electronic states", "method": {"name": "r²SCAN, with Löwdin's projections of the states", "program": "our DFT code", "known_error": "In our tests on 61 crystals, our DFT code and VASP agreed within 0.05 eV on a centre and 1 point on a share nine times in ten, but another choice of orbitals often changes a share by 10 to 60% of itself, and typically moves a centre by 0.1 eV, or by 0.3 for an early metal's d and 0.7 for a metal's p."}, "notes": ["Our DFT code projects the states on free atoms' orbitals, made orthogonal by Löwdin's method, and our own script averages over energy, so counts and shares are approximate.", "A shell's centre is the mean energy of the middle 80% of its filled states, over all its element's atoms, and its marks are the means around their 10% and 90% points. Its count includes its share of the bonds, so a formally empty shell has one too.", "In our tests against measurement (in arXiv:1505.05245 and arXiv:2007.11150), r²SCAN put the d states of Zn and Cd 1.6 to 3.2 eV too high.", "Energies are from the Fermi level, and states are counted down to −12 eV, or −17 for Y 4d and Zn 3d. A shell may have gaps between its marks, so its centre is a mean and needn't be a level. Weight in a distant band can pull a mark far out, and the centre too.", "Densities of states are of both spins, and are converged to about 5%, except beside narrow peaks and in dips. Those at the Fermi level are averaged over about 0.1 eV, so beside a steep edge they take in its tail.", "The d shell of Y is wide enough to take in part of the neighbours' states, so its weight in the filled states and at the Fermi level can be too high."], "caution": "Some of these results are doubtful; see the notes after them.", "values": {"filled_shells": {"Y 4d": {"electrons_per_atom": 3.1, "centre_eV": -2.08, "lower_mark_eV": -6.8, "upper_mark_eV": -0.3}, "Cu 3d": {"electrons_per_atom": 9.8, "centre_eV": -3.45, "lower_mark_eV": -4.4, "upper_mark_eV": -2.6}, "Zn 3d": {"electrons_per_atom": 10.0, "centre_eV": -7.69, "lower_mark_eV": -8.4, "upper_mark_eV": -7.1}}, "states_at_the_fermi_level_per_eV_per_atom": 0.23, "mean_states_per_eV_per_atom_in_ranges_from_the_fermi_level": {"−1.5 to 0 eV": 0.35, "−0.3 to 0 eV": 0.29, "0 to 0.3 eV": 0.2, "0 to 1.5 eV": 0.2}, "shares_at_the_fermi_level_percent": {"Y 4d": 25, "Zn 3d": 2, "Cu 3d": 2, "the rest": 70}, "states_at_the_fermi_level_per_eV_per_atom_of_its_element": {"Y 4d": 0.76, "Cu 3d": 0.069, "Zn 3d": 0.007}}, "structure": {"cell": {"a": 5.046, "b": 12.368, "c": 6.683, "beta": 112.16}, "sites": [["Y", "2a", 0, 0, 0], ["Cu", "2d", 0, 0.5, 0.5], ["Zn", "2c", 0, 0, 0.5], ["Zn", "4e", 0.25, 0.25, 0], ["Zn", "8j", 0.1067, 0.3918, 0.2207], ["Zn", "8j", 0.1878, 0.1749, 0.3564]], "relaxed_in": "r²SCAN", "starting_structure": "a calculated one from the Alexandria database"}, "ground_state": {"method": "r²SCAN", "program": "our DFT code", "energy_above_hull_meV_per_atom": 9, "magnetic_order": "none"}, "notes_on_the_results": {"notes": ["Within 1.5 eV of the Fermi level the density of states, per eV and atom and averaged over about 0.1 eV, is highest (0.38) at −0.55 eV. Within 1.5 eV of the Fermi level it is lowest (0.17) at +1.30 eV.", "The rest of the states lies in shells that aren't named, such as most elements' outer s, or in no orbital, as between the atoms. At the Fermi level it is so large that the named shells are a poor description. Most metals' empty p shells aren't projected on, so their neighbours' counts and shares take in part of that weight."]}, "run_times": {"this_property": ["Our DFT code, r²SCAN single point with density of states (13 atoms, 384 k-points, 2,475-point k-mesh for the density of states): 69 s on 16 vCPUs (AMD EPYC)."]}}